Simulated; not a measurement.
{"material": "monolayer MoSe₂ on HfN(100)", "family": "contacts to monolayer semiconductors", "design": {"channel": "MoSe2", "contact": "HfN", "face": null}, "system": "monolayer MoSe₂ on HfN(100)", "channel": "MoSe₂", "contact": "HfN", "contact_structure": "rock salt", "contact_face": "(100)", "method": "One unstrained sheet on a slab of the contact, relaxed in r²SCAN+rVV10 by our DFT code, with 0.1 eV of Gaussian smearing, from a structure that the learned potential PET-MAD had chosen and relaxed. The free sheet's HSE06 band edges, with spin–orbit shifts from r²SCAN in VASP, are placed by the electrostatic potential at the sheet's innermost atoms. The values are the cells' weighted mean.", "check_against_measurements": {"summary": "Against published spectra of 18 monolayers on clean conductors (such as those of Bruix et al.), hole barriers were 0.20 eV off (root mean square, and 0.64 at worst), and the change from one channel to another 0.13 eV off, while three monolayer transistors' electron barriers (Xing et al. and Liu et al.) were 0.16 to 0.63 eV under the calculated ones. The change from one contact to another is much less sure: in those spectra it was 0.23 eV off, no better than predicting no change (0.20), and in devices, mostly of thicker flakes that were calculated as one sheet, it was 0.34 eV off against 0.42, a gain that rests on one laboratory's series, with only 5 of 14 large calculated changes measured at half their size or more. One more measured contact gave no result, as its relaxation didn't settle. A later comparison, with one spectrum each of MoSSe, WSSe, PtTe₂, phosphorene, arsenene and PbI₂ (such as that of Sakano et al.), was worse: their hole barriers were 0.38 eV off (0.73 for phosphorene), and a change of channel 0.41 eV, against 0.73 for predicting none. Beyond those, only the dichalcogenides of Mo and W, PtSe₂, InSe and GaSe were compared. The other properties, the metallic compounds and most of the other contacts weren't.", "properties": {"electron barrier": {"bar": "missed, with an error of 0.23 eV in a change of contact in spectra, against 0.20 for predicting no change, though it met the bar in devices and, over all the spectra, for a change of channel", "least_change_taken_as_resolved": "0.45 eV"}, "hole barrier": {"bar": "missed, with an error of 0.23 eV in a change of contact in spectra, against 0.20 for predicting no change, though it met the bar in devices and, over all the spectra, for a change of channel", "least_change_taken_as_resolved": "0.45 eV"}}, "failed": {"a barrier's change between two contacts, against spectra": "an error in a change of 0.23 eV, against a bar of 0.40 and 0.20 for predicting no change, though it beat that against devices"}}, "limits": "This is an ideal, clean and static contact to an undoped sheet, unlike a metal that is evaporated straight onto one. The free sheet's edges are moved rigidly, which leaves out the contact's screening of the gap and the mixing of their states. Barriers read from transistors can be far lower. Only pure Fe, Co and Ni have spin, and no charge density wave is looked for. The sheet can shift one thin slab's work function by up to about 0.3 eV.", "caution": "Some of these results are doubtful; see the notes after them.", "definitions": "The electron barrier is the sheet's conduction edge less the Fermi level, and the hole barrier the Fermi level less its valence edge. The spacing is between the two facing planes of atoms. The work of separation parts the two without letting either relax.", "free_sheet": {"structure": "2H", "lattice_A": [3.304, 3.304], "ionisation_energy_eV": 5.622, "electron_affinity_eV": 3.817}, "values": {"electron_barrier_eV": 0.461, "hole_barrier_eV": 1.344, "work_function_of_slab_underside_eV": 2.287, "vacuum_level_change_on_adding_sheet_eV": 2.022, "rigid_work_of_separation_J_per_m2": 1.26, "spacing_between_outer_planes_A": 2.904}, "cells": [{"contact_thickness": "4 planes", "contact_strains": [0.0349, -0.0223], "area_A2": 113.42, "weight": 0.5, "values": {"electron_barrier_eV": 0.478, "hole_barrier_eV": 1.327, "work_function_of_slab_underside_eV": 2.27, "vacuum_level_change_on_adding_sheet_eV": 2.055, "rigid_work_of_separation_J_per_m2": 1.307, "spacing_between_outer_planes_A": 2.89}, "largest_force_eV_per_A": 0.04, "structure_from_learned_potential": {"cell_A": [[-9.911, 0.0, 0.0], [3.304, -11.444, 0.0], [0.0, 0.0, 27.232]], "symbols": ["Mo", "Se", "Se", "Mo", "Se", "Se", "Mo", "Se", "Se", "Mo", "Se", "Se", "Mo", "Se", "Se", "Mo", "Se", "Se", "Mo", "Se", "Se", "Mo", "Se", "Se", "Mo", "Se", "Se", "Mo", "Se", "Se", "Mo", "Se", "Se", "Mo", "Se", "Se", "Hf", "Hf", "Hf", "Hf", "Hf", "Hf", "Hf", "Hf", "Hf", "Hf", "Hf", "N", "N", "N", "N", "N", "N", "N", "N", "N", "N", "N", "Hf", "Hf", "Hf", "Hf", "Hf", "Hf", "Hf", "Hf", "Hf", "Hf", "Hf", "N", "N", "N", "N", "N", "N", "N", "N", "N", "N", "N", "Hf", "Hf", "Hf", "Hf", "Hf", "Hf", "Hf", "Hf", "Hf", "Hf", "Hf", "N", "N", "N", "N", "N", "N", "N", "N", "N", "N", "N", "Hf", "Hf", "Hf", "Hf", "Hf", "Hf", "Hf", "Hf", "Hf", "Hf", "Hf", "N", "N", "N", "N", "N", "N", "N", "N", "N", "N", "N"], "positions_A": [[-4.835, -10.029, 18.452], [-4.87, -8.143, 20.158], [-4.895, -8.104, 16.834], [-6.506, -7.128, 18.512], [-6.444, -5.242, 20.214], [-6.458, -5.199, 16.901], [-8.099, -4.282, 18.58], [-8.091, -2.347, 20.19], [-8.063, -2.418, 16.894], [-1.535, -9.999, 18.483], [-1.56, -8.124, 20.188], [-1.575, -8.059, 16.89], [-3.221, -7.162, 18.527], [-3.184, -5.26, 20.212], [-3.168, -5.281, 16.893], [-4.796, -4.274, 18.533], [-4.764, -2.344, 20.161], [-4.746, -2.374, 16.844], [-6.428, -1.418, 18.501], [-6.481, 0.49, 20.143], [-6.476, 0.482, 16.824], [1.785, -9.974, 18.44], [1.775, -8.12, 20.174], [1.728, -8.009, 16.839], [0.103, -7.145, 18.557], [0.134, -5.242, 20.232], [0.144, -5.238, 16.96], [-1.523, -4.304, 18.558], [-1.5, -2.364, 20.176], [-1.456, -2.467, 16.839], [-3.113, -1.418, 18.465], [-3.149, 0.498, 20.11], [-3.167, 0.531, 16.804], [0.158, -1.46, 18.489], [0.119, 0.479, 20.108], [0.123, 0.428, 16.801], [1.231, -7.329, 13.826], [0.301, -10.439, 13.832], [0.001, 0.032, 13.835], [-0.924, -3.08, 13.824], [-1.789, -6.236, 13.803], [-2.685, -9.367, 13.803], [-3.936, -2.093, 13.82], [-4.801, -5.209, 13.802], [-5.67, -8.323, 13.826], [-6.924, -1.026, 13.806], [-7.816, -4.167, 13.808], [-3.73, -7.273, 13.824], [-4.648, -10.393, 13.839], [-1.655, -11.456, 13.826], [-5.876, -3.132, 13.824], [-6.749, -6.26, 13.823], [2.264, -9.375, 13.847], [-8.878, -2.071, 13.82], [0.152, -5.201, 13.815], [-0.728, -8.332, 13.821], [-1.963, -1.038, 13.834], [-2.858, -4.147, 13.825], [-6.758, -6.242, 11.556], [2.252, -9.364, 11.556], [-4.655, -10.404, 11.556], [-8.86, -2.081, 11.556], [0.15, -5.202, 11.556], [-0.751, -8.323, 11.556], [-1.952, -1.04, 11.556], [-2.853, -4.162, 11.556], [-3.754, -7.283, 11.556], [-4.956, 0.0, 11.556], [-5.856, -3.121, 11.556], [-1.802, -6.242, 11.678], [-2.703, -9.364, 11.678], [0.3, -10.404, 11.678], [-3.904, -2.081, 11.678], [-4.805, -5.202, 11.678], [-5.706, -8.323, 11.678], [-6.908, -1.04, 11.678], [-7.809, -4.162, 11.678], [1.201, -7.283, 11.678], [-6.607, -11.444, 11.678], [-0.901, -3.121, 11.678], [-4.805, -5.202, 9.367], [-5.706, -8.323, 9.367], [-2.703, -9.364, 9.367], [-6.908, -1.04, 9.367], [-7.809, -4.162, 9.367], [1.201, -7.283, 9.367], [0.0, 0.0, 9.367], [-0.901, -3.121, 9.367], [-1.802, -6.242, 9.367], [0.3, -10.404, 9.367], [-3.904, -2.081, 9.367], [0.15, -5.202, 9.285], [-0.751, -8.323, 9.285], [2.252, -9.364, 9.285], [-1.952, -1.04, 9.285], [-2.853, -4.162, 9.285], [-3.754, -7.283, 9.285], [-1.652, -11.444, 9.285], [-5.856, -3.121, 9.285], [-6.758, -6.242, 9.285], [-4.655, -10.404, 9.285], [-8.86, -2.081, 9.285], [-2.853, -4.162, 7.18], [-3.754, -7.283, 7.18], [-0.751, -8.323, 7.18], [-1.652, -11.444, 7.18], [-5.856, -3.121, 7.18], [-6.758, -6.242, 7.18], [-4.655, -10.404, 7.18], [-8.86, -2.081, 7.18], [0.15, -5.202, 7.18], [2.252, -9.364, 7.18], [-1.952, -1.04, 7.18], [-7.809, -4.162, 7.0], [1.201, -7.283, 7.0], [-5.706, -8.323, 7.0], [0.0, 0.0, 7.0], [-0.901, -3.121, 7.0], [-1.802, -6.242, 7.0], [0.3, -10.404, 7.0], [-3.904, -2.081, 7.0], [-4.805, -5.202, 7.0], [-2.703, -9.364, 7.0], [-6.908, -1.04, 7.0]]}, "structure_after_dft": {"cell_A": [[-9.911, 0.0, 0.0], [3.304, -11.444, 0.0], [0.0, 0.0, 27.232]], "symbols": ["Mo", "Se", "Se", "Mo", "Se", "Se", "Mo", "Se", "Se", "Mo", "Se", "Se", "Mo", "Se", "Se", "Mo", "Se", "Se", "Mo", "Se", "Se", "Mo", "Se", "Se", "Mo", "Se", "Se", "Mo", "Se", "Se", "Mo", "Se", "Se", "Mo", "Se", "Se", "Hf", "Hf", "Hf", "Hf", "Hf", "Hf", "Hf", "Hf", "Hf", "Hf", "Hf", "N", "N", "N", "N", "N", "N", "N", "N", "N", "N", "N", "Hf", "Hf", "Hf", "Hf", "Hf", "Hf", "Hf", "Hf", "Hf", "Hf", "Hf", "N", "N", "N", "N", "N", "N", "N", "N", "N", "N", "N", "Hf", "Hf", "Hf", "Hf", "Hf", "Hf", "Hf", "Hf", "Hf", "Hf", "Hf", "N", "N", "N", "N", "N", "N", "N", "N", "N", "N", "N", "Hf", "Hf", "Hf", "Hf", "Hf", "Hf", "Hf", "Hf", "Hf", "Hf", "Hf", "N", "N", "N", "N", "N", "N", "N", "N", "N", "N", "N"], "positions_A": [[-4.836, -10.079, 18.379], [-4.849, -8.193, 20.068], [-4.87, -8.172, 16.735], [-6.529, -7.249, 18.425], [-6.394, -5.303, 20.077], [-6.4, -5.259, 16.827], [-8.083, -4.331, 18.486], [-8.052, -2.409, 20.099], [-8.019, -2.488, 16.763], [-1.522, -10.053, 18.408], [-1.541, -8.184, 20.103], [-1.564, -8.141, 16.767], [-3.192, -7.242, 18.428], [-3.177, -5.313, 20.091], [-3.138, -5.35, 16.751], [-4.743, -4.192, 18.448], [-4.776, -2.397, 20.191], [-4.723, -2.403, 16.63], [-6.338, -1.526, 18.421], [-6.469, 0.414, 20.046], [-6.467, 0.43, 16.714], [1.82, -9.922, 18.379], [1.775, -8.138, 20.147], [1.722, -8.04, 16.68], [0.139, -7.211, 18.468], [0.15, -5.294, 20.137], [0.161, -5.295, 16.845], [-1.503, -4.368, 18.458], [-1.483, -2.418, 20.062], [-1.457, -2.507, 16.746], [-3.226, -1.562, 18.415], [-3.113, 0.43, 20.008], [-3.132, 0.459, 16.758], [0.211, -1.532, 18.396], [0.118, 0.408, 20.016], [0.124, 0.38, 16.736], [1.219, -7.302, 13.89], [0.297, -10.428, 13.895], [0.011, 0.015, 13.888], [-0.92, -3.096, 13.893], [-1.801, -6.233, 13.879], [-2.69, -9.364, 13.886], [-3.937, -2.088, 13.888], [-4.81, -5.207, 13.878], [-5.671, -8.325, 13.885], [-6.916, -1.021, 13.883], [-7.817, -4.151, 13.877], [-3.738, -7.27, 13.836], [-4.657, -10.393, 13.835], [-1.65, -11.442, 13.83], [-5.88, -3.137, 13.821], [-6.757, -6.262, 13.827], [2.266, -9.383, 13.836], [-8.886, -2.062, 13.823], [0.148, -5.199, 13.81], [-0.728, -8.327, 13.815], [-1.959, -1.032, 13.841], [-2.854, -4.148, 13.824], [-6.758, -6.242, 11.582], [2.252, -9.364, 11.582], [-4.655, -10.404, 11.582], [-8.86, -2.081, 11.582], [0.15, -5.202, 11.582], [-0.751, -8.323, 11.582], [-1.952, -1.04, 11.582], [-2.853, -4.162, 11.582], [-3.754, -7.283, 11.582], [-4.956, 0.0, 11.582], [-5.856, -3.121, 11.582], [-1.802, -6.242, 11.753], [-2.703, -9.364, 11.753], [0.3, -10.404, 11.753], [-3.904, -2.081, 11.753], [-4.805, -5.202, 11.753], [-5.706, -8.323, 11.753], [-6.908, -1.04, 11.753], [-7.809, -4.162, 11.753], [1.201, -7.283, 11.753], [-6.607, -11.444, 11.753], [-0.901, -3.121, 11.753], [-4.805, -5.202, 9.447], [-5.706, -8.323, 9.447], [-2.703, -9.364, 9.447], [-6.908, -1.04, 9.447], [-7.809, -4.162, 9.447], [1.201, -7.283, 9.447], [0.0, 0.0, 9.447], [-0.901, -3.121, 9.447], [-1.802, -6.242, 9.447], [0.3, -10.404, 9.447], [-3.904, -2.081, 9.447], [0.15, -5.202, 9.316], [-0.751, -8.323, 9.316], [2.252, -9.364, 9.316], [-1.952, -1.04, 9.316], [-2.853, -4.162, 9.316], [-3.754, -7.283, 9.316], [-1.652, -11.444, 9.316], [-5.856, -3.121, 9.316], [-6.758, -6.242, 9.316], [-4.655, -10.404, 9.316], [-8.86, -2.081, 9.316], [-2.853, -4.162, 7.244], [-3.754, -7.283, 7.244], [-0.751, -8.323, 7.244], [-1.652, -11.444, 7.244], [-5.856, -3.121, 7.244], [-6.758, -6.242, 7.244], [-4.655, -10.404, 7.244], [-8.86, -2.081, 7.244], [0.15, -5.202, 7.244], [2.252, -9.364, 7.244], [-1.952, -1.04, 7.244], [-7.809, -4.162, 7.089], [1.201, -7.283, 7.089], [-5.706, -8.323, 7.089], [0.0, 0.0, 7.089], [-0.901, -3.121, 7.089], [-1.802, -6.242, 7.089], [0.3, -10.404, 7.089], [-3.904, -2.081, 7.089], [-4.805, -5.202, 7.089], [-2.703, -9.364, 7.089], [-6.908, -1.04, 7.089]]}}, {"contact_thickness": "5 planes", "contact_strains": [0.0349, -0.0223], "area_A2": 113.42, "weight": 0.5, "values": {"electron_barrier_eV": 0.445, "hole_barrier_eV": 1.36, "work_function_of_slab_underside_eV": 2.304, "vacuum_level_change_on_adding_sheet_eV": 1.99, "rigid_work_of_separation_J_per_m2": 1.213, "spacing_between_outer_planes_A": 2.919}, "largest_force_eV_per_A": 0.028, "structure_from_learned_potential": {"cell_A": [[-9.911, 0.0, 0.0], [3.304, -11.444, 0.0], [0.0, 0.0, 29.506]], "symbols": ["Mo", "Se", "Se", "Mo", "Se", "Se", "Mo", "Se", "Se", "Mo", "Se", "Se", "Mo", "Se", "Se", "Mo", "Se", "Se", "Mo", "Se", "Se", "Mo", "Se", "Se", "Mo", "Se", "Se", "Mo", "Se", "Se", "Mo", "Se", "Se", "Mo", "Se", "Se", "Hf", "Hf", "Hf", "Hf", "Hf", "Hf", "Hf", "Hf", "Hf", "Hf", "Hf", "N", "N", "N", "N", "N", "N", "N", "N", "N", "N", "N", "Hf", "Hf", "Hf", "Hf", "Hf", "Hf", "Hf", "Hf", "Hf", "Hf", "Hf", "N", "N", "N", "N", "N", "N", "N", "N", "N", "N", "N", "Hf", "Hf", "Hf", "Hf", "Hf", "Hf", "Hf", "Hf", "Hf", "Hf", "Hf", "N", "N", "N", "N", "N", "N", "N", "N", "N", "N", "N", "Hf", "Hf", "Hf", "Hf", "Hf", "Hf", "Hf", "Hf", "Hf", "Hf", "Hf", "N", "N", "N", "N", "N", "N", "N", "N", "N", "N", "N", "Hf", "Hf", "Hf", "Hf", "Hf", "Hf", "Hf", "Hf", "Hf", "Hf", "Hf", "N", "N", "N", "N", "N", "N", "N", "N", "N", "N", "N"], "positions_A": [[-11.828, -20.014, 20.772], [-11.882, -18.106, 22.412], [-11.877, -18.107, 19.094], [-13.547, -17.19, 20.725], [-13.584, -15.303, 22.427], [-13.607, -15.268, 19.107], [-15.22, -14.288, 20.776], [-15.158, -12.406, 22.485], [-15.173, -12.361, 19.166], [-8.521, -20.026, 20.737], [-8.556, -18.105, 22.375], [-8.573, -18.082, 19.07], [-10.241, -17.15, 20.749], [-10.265, -15.28, 22.458], [-10.281, -15.201, 19.159], [-11.931, -14.323, 20.802], [-11.899, -12.421, 22.487], [-11.883, -12.439, 19.176], [-13.514, -11.436, 20.806], [-13.476, -9.504, 22.434], [-13.456, -9.541, 19.113], [-5.249, -20.062, 20.768], [-5.29, -18.122, 22.383], [-5.282, -18.186, 19.073], [-6.924, -17.139, 20.705], [-6.936, -15.282, 22.437], [-6.986, -15.174, 19.102], [-8.605, -14.297, 20.826], [-8.572, -12.4, 22.506], [-8.566, -12.382, 19.235], [-10.233, -11.462, 20.839], [-10.212, -9.521, 22.455], [-10.165, -9.631, 19.12], [-6.896, -11.436, 20.853], [-6.883, -9.501, 22.463], [-6.859, -9.565, 19.172], [1.2, -7.241, 16.103], [0.277, -10.361, 16.091], [-0.005, -0.014, 16.074], [-0.869, -3.168, 16.097], [-1.803, -6.271, 16.104], [-2.737, -9.368, 16.089], [-3.889, -2.083, 16.07], [-4.791, -5.214, 16.07], [-5.727, -8.318, 16.07], [-6.901, -1.04, 16.067], [-7.772, -4.152, 16.095], [-3.76, -7.296, 16.108], [-4.675, -10.413, 16.105], [-1.653, -11.427, 16.103], [-5.83, -3.109, 16.101], [-6.753, -6.23, 16.116], [2.232, -9.356, 16.097], [-8.849, -2.095, 16.107], [0.161, -5.209, 16.127], [-0.762, -8.317, 16.112], [-1.949, -1.045, 16.094], [-2.832, -4.175, 16.102], [-6.758, -6.242, 13.842], [2.252, -9.364, 13.842], [-4.655, -10.404, 13.842], [-8.86, -2.081, 13.842], [0.15, -5.202, 13.842], [-0.751, -8.323, 13.842], [-1.952, -1.04, 13.842], [-2.853, -4.162, 13.842], [-3.754, -7.283, 13.842], [-4.956, 0.0, 13.842], [-5.856, -3.121, 13.842], [-1.802, -6.242, 13.921], [-2.703, -9.364, 13.921], [0.3, -10.404, 13.921], [-3.904, -2.081, 13.921], [-4.805, -5.202, 13.921], [-5.706, -8.323, 13.921], [-6.908, -1.04, 13.921], [-7.809, -4.162, 13.921], [1.201, -7.283, 13.921], [-6.607, -11.444, 13.921], [-0.901, -3.121, 13.921], [-4.805, -5.202, 11.614], [-5.706, -8.323, 11.614], [-2.703, -9.364, 11.614], [-6.908, -1.04, 11.614], [-7.809, -4.162, 11.614], [1.201, -7.283, 11.614], [0.0, 0.0, 11.614], [-0.901, -3.121, 11.614], [-1.802, -6.242, 11.614], [0.3, -10.404, 11.614], [-3.904, -2.081, 11.614], [0.15, -5.202, 11.593], [-0.751, -8.323, 11.593], [2.252, -9.364, 11.593], [-1.952, -1.04, 11.593], [-2.853, -4.162, 11.593], [-3.754, -7.283, 11.593], [-1.652, -11.444, 11.593], [-5.856, -3.121, 11.593], [-6.758, -6.242, 11.593], [-4.655, -10.404, 11.593], [-8.86, -2.081, 11.593], [-2.853, -4.162, 9.357], [-3.754, -7.283, 9.357], [-0.751, -8.323, 9.357], [-1.652, -11.444, 9.357], [-5.856, -3.121, 9.357], [-6.758, -6.242, 9.357], [-4.655, -10.404, 9.357], [-8.86, -2.081, 9.357], [0.15, -5.202, 9.357], [2.252, -9.364, 9.357], [-1.952, -1.04, 9.357], [-7.809, -4.162, 9.336], [1.201, -7.283, 9.336], [-5.706, -8.323, 9.336], [0.0, 0.0, 9.336], [-0.901, -3.121, 9.336], [-1.802, -6.242, 9.336], [0.3, -10.404, 9.336], [-3.904, -2.081, 9.336], [-4.805, -5.202, 9.336], [-2.703, -9.364, 9.336], [-6.908, -1.04, 9.336], [-0.901, -3.121, 7.198], [-1.802, -6.242, 7.198], [1.201, -7.283, 7.198], [0.3, -10.404, 7.198], [-3.904, -2.081, 7.198], [-4.805, -5.202, 7.198], [-2.703, -9.364, 7.198], [-6.908, -1.04, 7.198], [-7.809, -4.162, 7.198], [-5.706, -8.323, 7.198], [0.0, 0.0, 7.198], [-5.856, -3.121, 7.0], [-6.758, -6.242, 7.0], [-3.754, -7.283, 7.0], [-4.655, -10.404, 7.0], [-8.86, -2.081, 7.0], [0.15, -5.202, 7.0], [2.252, -9.364, 7.0], [-1.952, -1.04, 7.0], [-2.853, -4.162, 7.0], [-0.751, -8.323, 7.0], [-1.652, -11.444, 7.0]]}, "structure_after_dft": {"cell_A": [[-9.911, 0.0, 0.0], [3.304, -11.444, 0.0], [0.0, 0.0, 29.506]], "symbols": ["Mo", "Se", "Se", "Mo", "Se", "Se", "Mo", "Se", "Se", "Mo", "Se", "Se", "Mo", "Se", "Se", "Mo", "Se", "Se", "Mo", "Se", "Se", "Mo", "Se", "Se", "Mo", "Se", "Se", "Mo", "Se", "Se", "Mo", "Se", "Se", "Mo", "Se", "Se", "Hf", "Hf", "Hf", "Hf", "Hf", "Hf", "Hf", "Hf", "Hf", "Hf", "Hf", "N", "N", "N", "N", "N", "N", "N", "N", "N", "N", "N", "Hf", "Hf", "Hf", "Hf", "Hf", "Hf", "Hf", "Hf", "Hf", "Hf", "Hf", "N", "N", "N", "N", "N", "N", "N", "N", "N", "N", "N", "Hf", "Hf", "Hf", "Hf", "Hf", "Hf", "Hf", "Hf", "Hf", "Hf", "Hf", "N", "N", "N", "N", "N", "N", "N", "N", "N", "N", "N", "Hf", "Hf", "Hf", "Hf", "Hf", "Hf", "Hf", "Hf", "Hf", "Hf", "Hf", "N", "N", "N", "N", "N", "N", "N", "N", "N", "N", "N", "Hf", "Hf", "Hf", "Hf", "Hf", "Hf", "Hf", "Hf", "Hf", "Hf", "Hf", "N", "N", "N", "N", "N", "N", "N", "N", "N", "N", "N"], "positions_A": [[-11.665, -20.039, 20.726], [-11.84, -18.092, 22.336], [-11.834, -18.058, 19.029], [-13.534, -17.136, 20.687], [-13.541, -15.266, 22.388], [-13.567, -15.24, 19.044], [-15.187, -14.307, 20.73], [-15.087, -12.366, 22.394], [-15.104, -12.324, 19.126], [-8.597, -20.066, 20.719], [-8.516, -18.079, 22.321], [-8.529, -18.066, 19.048], [-10.197, -17.091, 20.708], [-10.22, -15.239, 22.423], [-10.232, -15.159, 19.08], [-11.883, -14.331, 20.749], [-11.886, -12.38, 22.398], [-11.852, -12.406, 19.113], [-13.46, -11.23, 20.759], [-13.442, -9.455, 22.521], [-13.381, -9.486, 18.916], [-5.212, -20.002, 20.72], [-5.254, -18.088, 22.346], [-5.251, -18.144, 19.028], [-6.868, -17.07, 20.676], [-6.912, -15.227, 22.409], [-6.965, -15.134, 19.032], [-8.566, -14.247, 20.781], [-8.527, -12.347, 22.464], [-8.524, -12.331, 19.162], [-10.183, -11.43, 20.79], [-10.18, -9.486, 22.392], [-10.144, -9.59, 19.068], [-6.858, -11.394, 20.8], [-6.819, -9.449, 22.39], [-6.796, -9.51, 19.115], [1.206, -7.242, 16.15], [0.276, -10.359, 16.153], [-0.002, -0.012, 16.121], [-0.868, -3.162, 16.153], [-1.806, -6.27, 16.158], [-2.742, -9.366, 16.15], [-3.897, -2.082, 16.132], [-4.799, -5.223, 16.134], [-5.726, -8.322, 16.126], [-6.906, -1.037, 16.126], [-7.766, -4.146, 16.141], [-3.764, -7.284, 16.151], [-4.683, -10.42, 16.147], [-1.652, -11.426, 16.143], [-5.832, -3.107, 16.154], [-6.756, -6.233, 16.154], [2.229, -9.356, 16.144], [-8.852, -2.095, 16.154], [0.16, -5.209, 16.162], [-0.762, -8.309, 16.157], [-1.952, -1.048, 16.13], [-2.834, -4.176, 16.138], [-6.758, -6.242, 13.913], [2.252, -9.364, 13.913], [-4.655, -10.404, 13.913], [-8.86, -2.081, 13.913], [0.15, -5.202, 13.913], [-0.751, -8.323, 13.913], [-1.952, -1.04, 13.913], [-2.853, -4.162, 13.913], [-3.754, -7.283, 13.913], [-4.956, 0.0, 13.913], [-5.856, -3.121, 13.913], [-1.802, -6.242, 13.948], [-2.703, -9.364, 13.948], [0.3, -10.404, 13.948], [-3.904, -2.081, 13.948], [-4.805, -5.202, 13.948], [-5.706, -8.323, 13.948], [-6.908, -1.04, 13.948], [-7.809, -4.162, 13.948], [1.201, -7.283, 13.948], [-6.607, -11.444, 13.948], [-0.901, -3.121, 13.948], [-4.805, -5.202, 11.659], [-5.706, -8.323, 11.659], [-2.703, -9.364, 11.659], [-6.908, -1.04, 11.659], [-7.809, -4.162, 11.659], [1.201, -7.283, 11.659], [0.0, 0.0, 11.659], [-0.901, -3.121, 11.659], [-1.802, -6.242, 11.659], [0.3, -10.404, 11.659], [-3.904, -2.081, 11.659], [0.15, -5.202, 11.666], [-0.751, -8.323, 11.666], [2.252, -9.364, 11.666], [-1.952, -1.04, 11.666], [-2.853, -4.162, 11.666], [-3.754, -7.283, 11.666], [-1.652, -11.444, 11.666], [-5.856, -3.121, 11.666], [-6.758, -6.242, 11.666], [-4.655, -10.404, 11.666], [-8.86, -2.081, 11.666], [-2.853, -4.162, 9.417], [-3.754, -7.283, 9.417], [-0.751, -8.323, 9.417], [-1.652, -11.444, 9.417], [-5.856, -3.121, 9.417], [-6.758, -6.242, 9.417], [-4.655, -10.404, 9.417], [-8.86, -2.081, 9.417], [0.15, -5.202, 9.417], [2.252, -9.364, 9.417], [-1.952, -1.04, 9.417], [-7.809, -4.162, 9.417], [1.201, -7.283, 9.417], [-5.706, -8.323, 9.417], [0.0, 0.0, 9.417], [-0.901, -3.121, 9.417], [-1.802, -6.242, 9.417], [0.3, -10.404, 9.417], [-3.904, -2.081, 9.417], [-4.805, -5.202, 9.417], [-2.703, -9.364, 9.417], [-6.908, -1.04, 9.417], [-0.901, -3.121, 7.276], [-1.802, -6.242, 7.276], [1.201, -7.283, 7.276], [0.3, -10.404, 7.276], [-3.904, -2.081, 7.276], [-4.805, -5.202, 7.276], [-2.703, -9.364, 7.276], [-6.908, -1.04, 7.276], [-7.809, -4.162, 7.276], [-5.706, -8.323, 7.276], [0.0, 0.0, 7.276], [-5.856, -3.121, 7.083], [-6.758, -6.242, 7.083], [-3.754, -7.283, 7.083], [-4.655, -10.404, 7.083], [-8.86, -2.081, 7.083], [0.15, -5.202, 7.083], [2.252, -9.364, 7.083], [-1.952, -1.04, 7.083], [-2.853, -4.162, 7.083], [-0.751, -8.323, 7.083], [-1.652, -11.444, 7.083]]}}], "notes_on_the_results": {"notes": ["the sheet is chemically bound, by over 1 J/m², so mixed states may lie in its gap, and the barriers only say where the free sheet's edges would lie"]}, "run_times": ["starting structure from the learned potential PET-MAD, 2 runs (124 to 146 atoms): 55 to 63 s each on 16 vCPUs (AMD EPYC).", "r²SCAN+rVV10 relaxation in our DFT code, 2 runs (124 to 146 atoms): 1,005 to 2,432 s each on 60 vCPUs (AMD EPYC).", "r²SCAN+rVV10 single point in our DFT code, 2 runs (124 to 146 atoms): 252 to 330 s each on 60 vCPUs (AMD EPYC).", "r²SCAN+rVV10 single points on the whole and its two parts in our DFT code, 2 runs (124 to 146 atoms): 282 to 519 s each on 60 vCPUs (AMD EPYC)."]}